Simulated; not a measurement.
{"formula": "SrGaGeH", "space_group": "P3m1", "property": "electric field gradients and quadrupole couplings", "method": {"name": "r²SCAN", "program": "dft", "known_error": "In our tests on 74 crystals, 83 quadrupole couplings of various elements lay typically 10% from the measured ones, and within 25% four times in five, though small ones can be far off."}, "notes": ["The gradients are for atoms at rest. Vzz is the tensor's principal value of largest size. A coupling is the size of eQVzz/h, for the isotope's tabulated quadrupole moment Q (Stone, IAEA, INDC(NDS)-0833, 2021).", "Our tests had no ²H."], "structure": {"cell": {"a": 4.212, "c": 4.993}, "sites": [["Sr", "1a", 0, 0, 0], ["Ga", "1b", "1/3", "2/3", 0.4447], ["Ge", "1c", "2/3", "1/3", 0.562], ["H", "1b", "1/3", "2/3", 0.0981]], "relaxed_in": "r²SCAN", "starting_structure": "a calculated one from the Materials Project"}, "values": {"sites": {"Sr": {"Vzz_1e21_V_per_m2": 3.17, "asymmetry": 0.0, "isotope": "87Sr", "quadrupole_coupling_size_MHz": 23.4, "highest_NQR_line_MHz": 3.9}, "Ga": {"Vzz_1e21_V_per_m2": 4.67, "asymmetry": 0.0, "Vzz_axis": "along c (towards a neighbouring H)", "isotope": "69Ga", "quadrupole_coupling_size_MHz": 19.3, "highest_NQR_line_MHz": 9.65}, "Ge": {"Vzz_1e21_V_per_m2": -8.04, "asymmetry": 0.0, "isotope": "73Ge", "quadrupole_coupling_size_MHz": 38.1, "highest_NQR_line_MHz": 6.35}, "H": {"Vzz_1e21_V_per_m2": 0.36, "asymmetry": 0.0, "isotope": "2H", "quadrupole_coupling_size_MHz": 0.025, "highest_NQR_line_MHz": 0.019}}}, "ground_state": {"method": "r²SCAN", "program": "dft", "energy_above_hull_meV_per_atom": 0, "magnetic_order": "none"}, "notes_on_the_results": {"notes": ["By Löwdin's projections, Ga's p orbital along the axis of Vzz holds 0.62 electrons, and the two across it 0.73 each on average. These counts move charge from anions to cations, so they compare only between sites with like neighbours, and to about 0.03 electron. In our tests an imbalance of under 0.2 electron followed the gradient poorly.", "The remaining notes are on the crystal's structure and ground state.", "At its size, the gap in r²SCAN is typically 20 to 40% too narrow, by our tests, and can be under half the real one."]}, "run_times": {"this_property": ["r²SCAN single point with electric field gradients (4 atoms, 486 k-points): 6 s on 4 vCPUs (AMD EPYC).", "r²SCAN single point (4 atoms, 486 k-points): 6 s on 4 vCPUs (AMD EPYC).", "Together these used 48 vCPU-seconds."]}}